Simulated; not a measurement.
{"formula": "ScAlO3", "space_group": "Pnma", "property": "the elastic constants, and the bulk, shear and Young's moduli", "method": {"name": "small strains, starting from the crystal as relaxed in r²SCAN+rVV10", "program": "our DFT code", "run_in": "r²SCAN+rVV10", "as_run": ["Our DFT code strained the relaxed crystal, in r²SCAN+rVV10."], "in_general": "The cell is strained slightly along each independent direction, its atoms are relaxed, and the elastic constants are read from the stresses, in the ground state's own method and magnetic order. The moduli are Hill's means for a dense polycrystal at 0 K. They say how a perfect crystal gives at first, and nothing of when it yields or breaks. Our DFT code, VASP or ABINIT gives the forces and stresses, and our own scripts fit the constants to them. Outside our DFT code they also relax the atoms, and they correct VASP's stress for its cutoff."}, "notes": ["Our DFT code strained the relaxed crystal, in r²SCAN+rVV10."], "structure": {"cell": {"a": 5.217, "b": 7.19, "c": 4.918}, "sites": [["Sc", "4c", 0.07, 0.25, 0.4784], ["Al", "4a", 0, 0, 0], ["O", "4c", 0.4559, 0.25, 0.6206], ["O", "8d", 0.1945, 0.5615, 0.691]], "relaxed_in": "r²SCAN+rVV10", "starting_structure": "a measured one from the Crystallography Open Database"}, "values": {"bulk_modulus_in_GPa": 233, "shear_modulus_in_GPa": 134, "Young's_modulus_in_GPa": 338}, "notes_on_the_results": {"notes": ["Elastic constants in GPa (atoms relaxed under strains of about 1%, x along a and y in the plane of a and b): C₁₁ = 466, C₁₂ = 162, C₁₃ = 144, C₂₂ = 335, C₂₃ = 142, C₃₃ = 416, C₄₄ = 130, C₅₅ = 123, C₆₆ = 171.", "A polycrystal, by Hill's mean: bulk modulus 233 GPa, shear modulus 134 GPa, Young's modulus 338 GPa, Poisson's ratio 0.26."]}, "run_times": {"this_calculation": ["Our DFT code, r²SCAN+rVV10 relaxation in a fixed cell for the elastic constants, 7 runs (20 atoms, 96 k-points): from 17 s (3 steps) to 31 s (4 steps) on 16 vCPUs, summing to 2.9 min."]}}